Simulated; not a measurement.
{"reaction": "Si(OMe)3(OiPr) → Si(OMe)2(OiPr) + OMe", "what": "Loss of OMe from isopropoxytrimethoxysilane as a radical, in the gas", "ligands": {"OMe": "methoxo", "OiPr": "isopropoxo"}, "about": "Each species is calculated as one uncharged molecule in vacuum, in its lowest form found, whatever its form in a real solid, liquid or vapour. Molecules are chosen to fill series, and some have never been made.", "series": ["Loss of OMe from M(OMe)3(OiPr) as a radical, in the gas", "Loss of X from Si(OiPr)X3 as a radical, in the gas", "Loss of OMe from Si(OMe)3Z as a radical, in the gas"], "method": {"program": "The DFT code, in Gaussian basis sets, with all electrons and scalar relativity (X2C).", "structures": "Shapes, conformers and spins were searched with the learned potential OrbMol-v2. The lowest few of each spin were then relaxed in PBE0-D3(BJ), which also gave the harmonic vibrations. That used x2c-TZVPPall on C and H, and the energies' basis on other atoms.", "energies": "Single points on those structures, each with a search for lower electronic states, in x2c-TZVPPall (quadruple zeta from K on) with added diffuse functions, and with no counterpoise correction. Open shells are unrestricted, and so is a singlet where that lowers it. Each species has the spin that is lowest in ωB97M-V, which is the main method. ωB97M(2) is a double hybrid.", "CCSD(T)": "On restricted Hartree–Fock orbitals, in x2c-TZVPPall, plus MP2's change on going to x2c-QZVPPall with added diffuse functions. Hf to Hg instead have cc-pwCVTZ-PP and cc-pwCVQZ-PP, with core potentials. The valence is correlated, with any shells just under it, and the rest is frozen. It isn't extrapolated to a complete basis.", "thermal_terms": "An ideal gas at 1 bar, of rigid rotors with PBE0-D3(BJ)'s unscaled harmonic vibrations. The entropy of modes under about 100 cm⁻¹ is damped by Grimme's formula. Only one conformer counts, so entropies and free energies of floppy molecules are rough. All the methods share these terms, and the spin–orbit shift.", "charges_and_bond_orders": "Intrinsic charges and spin populations come from the DFT code's own form of intrinsic atomic orbitals, and bond orders are Wiberg–Mayer indices in similar orbitals.", "spin_orbit_coupling": "Only degenerate radicals' first-order lowering is counted, from their PBE0 orbitals, or for a free atom from the DFT code's built-in PBE atom."}, "check_against_measurements": "This reaction counts as unchecked, as the check had too few cases like it. On 36 measured main-group bond enthalpies (nearly all to H, halogens or alkyls, and none of them to Ga or In), ωB97M-V is off by a mean of 10 kJ/mol (3.1%), and passes the marks that were set beforehand.", "check_of_the_search": "Of 139 random reactions that were searched again, with 2.5 times the effort and other random starts, 0 of 263 species and 2 of 32 saddles came out over 4 kJ/mol lower. The largest fall in a barrier was 41 kJ/mol (13%). The reaction enthalpies moved by a mean of 0.1 kJ/mol (0.04%). That leaves out 1 whose repeat hadn't ended.", "products_less_reactants": {"enthalpy_at_298_K_kJ_per_mol": {"ωB97M-V": 521.2, "PBE0-D3(BJ)": 487.5, "r²SCAN-D4": 481.2, "ωB97M(2)": 520.2, "CCSD(T)": 525.9}, "agreement": "The 5 values agree on its sign. They span 45 kJ/mol, or 9% of ωB97M-V's.", "its_parts_kJ_per_mol": {"ωB97M-V electronic energy": 539.2, "spin–orbit shift": -0.8, "PBE0-D3(BJ) zero-point energy": -20.4, "heating to 298 K": 3.2}, "PBE0-D3(BJ)_entropy_at_298_K_J_per_mol_K": 184, "ωB97M-V_Gibbs_energy_at_1_bar_kJ_per_mol": {"298 K": 466, "500 K": 427, "700 K": 389}, "D3(BJ)_dispersion's_part_of_PBE0's_value_kJ_per_mol": 11.6}, "the_broken_bond_in_PBE0-D3(BJ)": {"ligand": "OMe", "distances_Å": {"Si–O": 1.626}, "bond_order": 0.76, "relaxed_force_constant_N_per_m": 491, "ligand's_intrinsic_charge_e": -0.46, "ligand's_Bader_charge_e": -0.82, "electronic_energy_to_part_the_unrelaxed_fragments_kJ_per_mol": 516, "their_relaxation_afterwards_kJ_per_mol": {"the rest": -5, "the ligand": -6}}, "ceilings_on_the_rate": {"method": "A rough ceiling, as no path was searched: the equilibrium constant, times the rate at which the two products would rejoin if every collision of hard spheres 5 Å across did so, and at most kT/h. A barrier to rejoining, a change of spin or the need to line up makes the real rate lower, perhaps by powers of ten. It's the forward rate alone, in the high-pressure limit, so a small molecule at a reactor's pressure can be far slower, and a surface far faster. The rates aren't checked against measurements, and an error of 10 kJ/mol changes one 8-fold at 300 °C. The methods share their entropies, whose error can be tenfold too, and isn't in the spread.", "200 °C": {"log10_of_the_rate_per_s": {"ωB97M-V": -37.9, "PBE0-D3(BJ)": -34.2, "r²SCAN-D4": -33.5, "ωB97M(2)": -37.8, "CCSD(T)": -38.4}, "spread_across_methods_in_powers_of_ten": 4.9, "in_ωB97M-V": {"set_by": "the products' parting", "ΔH_kJ_per_mol": 521, "log10_of_the_prefactor_of_exp(−ΔH/RT)_per_s": 19.6}}, "300 °C": {"log10_of_the_rate_per_s": {"ωB97M-V": -27.8, "PBE0-D3(BJ)": -24.8, "r²SCAN-D4": -24.2, "ωB97M(2)": -27.7, "CCSD(T)": -28.3}, "spread_across_methods_in_powers_of_ten": 4.1, "in_ωB97M-V": {"set_by": "the products' parting", "ΔH_kJ_per_mol": 520, "log10_of_the_prefactor_of_exp(−ΔH/RT)_per_s": 19.6}}, "400 °C": {"log10_of_the_rate_per_s": {"ωB97M-V": -20.8, "PBE0-D3(BJ)": -18.2, "r²SCAN-D4": -17.7, "ωB97M(2)": -20.7, "CCSD(T)": -21.1}, "spread_across_methods_in_powers_of_ten": 3.5, "in_ωB97M-V": {"set_by": "the products' parting", "ΔH_kJ_per_mol": 519, "log10_of_the_prefactor_of_exp(−ΔH/RT)_per_s": 19.5}}}, "species": [{"species": "Si(OMe)3(OiPr)", "name": "isopropoxytrimethoxysilane", "formula": "C6H16O4Si", "spin": "singlet", "starts_relaxed": {"by the learned potential": 40, "by DFT, until clearly higher": 3}, "in_PBE0-D3(BJ)": {"bonds_to_the_centre": [{"ligand": "OMe", "count": 3, "distances_Å": {"Si–O": 1.625}, "bond_order": 0.76, "relaxed_force_constant_N_per_m": 494, "ligand's_intrinsic_charge_e": -0.46}, {"ligand": "OiPr", "count": 1, "distances_Å": {"Si–O": 1.622}, "bond_order": 0.78, "relaxed_force_constant_N_per_m": 501, "ligand's_intrinsic_charge_e": -0.45}], "angles_degrees": {"O–Si–O": [107, 114, 115]}, "centre's_charge_e": {"intrinsic": 1.82, "Bader": 3.27}, "dipole_moment_D": 0.26, "highest_filled_level_eV": -8.03, "orbital_gap_eV": 7.88, "zero_point_energy_kJ_per_mol": 599.5, "entropy_at_298_K_J_per_mol_K": 532, "strongest_harmonic_infrared_bands_[cm⁻¹,km/mol]": [[866, 138], [1081, 234], [1153, 818], [1219, 277], [3028, 200]], "atoms_Å": "Si 0.000 0.000 0.000; C 2.266 0.782 1.199; O 1.162 1.074 0.371; H 1.940 0.443 2.186; H 2.901 0.010 0.756; H 2.854 1.693 1.314; C -1.364 -1.775 1.474; O -0.458 -0.697 1.396; H -2.365 -1.472 1.154; H -1.035 -2.614 0.855; H -1.415 -2.101 2.513; C 0.788 -1.018 -2.350; O 0.488 -1.199 -0.984; H 1.666 -0.379 -2.481; H -0.054 -0.570 -2.883; H 1.002 -1.996 -2.783; C -2.800 1.870 0.637; C -1.710 2.069 -0.396; C -2.218 2.750 -1.647; O -1.170 0.808 -0.780; H -2.407 1.375 1.526; H -3.602 1.255 0.223; H -3.223 2.831 0.938; H -0.907 2.674 0.040; H -3.006 2.151 -2.108; H -2.624 3.735 -1.410; H -1.411 2.873 -2.370"}}, {"species": "Si(OMe)2(OiPr)", "name": "isopropoxodimethoxosilicon", "formula": "C5H13O3Si", "spin": "doublet", "⟨S²⟩_in_ωB97M-V": 0.751, "starts_relaxed": {"by the learned potential": 32, "by DFT, until clearly higher": 3}, "in_PBE0-D3(BJ)": {"bonds_to_the_centre": [{"ligand": "OMe", "count": 2, "distances_Å": {"Si–O": 1.636}, "bond_order": 0.82, "relaxed_force_constant_N_per_m": 455, "ligand's_intrinsic_charge_e": -0.45}, {"ligand": "OiPr", "count": 1, "distances_Å": {"Si–O": 1.632}, "bond_order": 0.84, "relaxed_force_constant_N_per_m": 466, "ligand's_intrinsic_charge_e": -0.44}], "angles_degrees": {"O–Si–O": [108, 109]}, "centre's_charge_e": {"intrinsic": 1.33, "Bader": 2.45}, "centre's_intrinsic_spin_population": 0.73, "dipole_moment_D": 0.6, "highest_filled_level_eV": -5.57, "orbital_gap_eV": 3.8, "zero_point_energy_kJ_per_mol": 483.6, "entropy_at_298_K_J_per_mol_K": 483, "strongest_harmonic_infrared_bands_[cm⁻¹,km/mol]": [[820, 91], [1065, 270], [1140, 638], [1206, 170], [3029, 141]], "atoms_Å": "Si 0.000 0.000 0.000; C 1.188 2.386 0.459; O 0.967 1.266 -0.371; H 0.249 2.892 0.696; H 1.681 2.098 1.393; H 1.837 3.078 -0.078; C 0.977 -1.534 -2.001; O -0.119 -0.951 -1.327; H 1.642 -0.767 -2.405; H 1.553 -2.187 -1.338; H 0.585 -2.132 -2.824; C -3.487 -0.388 -0.508; C -2.616 -0.214 0.718; C -3.337 0.468 1.857; O -1.479 0.580 0.376; H -4.359 -1.001 -0.273; H -2.927 -0.869 -1.310; H -3.832 0.586 -0.863; H -2.273 -1.202 1.054; H -3.665 1.463 1.549; H -4.214 -0.108 2.157; H -2.679 0.575 2.721"}}, {"species": "OMe", "name": "methoxyl radical", "formula": "CH3O", "smiles": "C[O]", "spin": "doublet", "⟨S²⟩_in_ωB97M-V": 0.754}], "run_times": ["search over shapes, conformers and spins, with the learned potential OrbMol-v2, 3 runs (5 to 27 atoms): 16 to 164 s each on 4 vCPUs (AMD EPYC).", "PBE0-D3(BJ) relaxations and vibrations, in the DFT code (27 atoms): 185 s on 16 vCPUs (AMD EPYC).", "single points in four functionals, with PBE0's charges and bond orders, in the DFT code (27 atoms): 135 s on 16 vCPUs (AMD EPYC).", "PBE0-D3(BJ) relaxations and vibrations, in the DFT code (22 atoms): 253 s on 8 vCPUs (AMD EPYC).", "single points in four functionals, with PBE0's charges and bond orders, in the DFT code (22 atoms): 119 s on 8 vCPUs (AMD EPYC).", "PBE0-D3(BJ) relaxations and vibrations, in the DFT code (5 atoms): 26 s on 4 vCPUs (AMD EPYC).", "single points in four functionals, with PBE0's charges and bond orders, in the DFT code (5 atoms): 17 s on 4 vCPUs (AMD EPYC).", "CCSD(T) in a triple-zeta basis, and MP2 in a quadruple-zeta one, in the DFT code, 2 runs (22 to 27 atoms): 34 to 39 s each on one H200.", "CCSD(T) in a triple-zeta basis, and MP2 in a quadruple-zeta one, in the DFT code (5 atoms): 16 s on 4 vCPUs (AMD EPYC).", "PBE0-D3(BJ) single points of the two unrelaxed fragments, in the DFT code (22 atoms): 12 s on 8 vCPUs (AMD EPYC)."]}